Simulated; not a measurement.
{"material": "amorphous Al₆₂Ba₃₈ oxynitride with 35% N", "family": "amorphous high-κ oxides", "design": {"base": "Al", "second": "Ba", "second_percent": 38, "third": null, "third_percent": 0, "fourth": null, "fourth_percent": 0, "nitrogen": 35}, "nominal_atomic_percent": {"Al": 29.32, "Ba": 17.97, "N": 18.45, "O": 34.27}, "method": "One cell of this glass, which learned potentials quenched from the melt and DFT then relaxed. One cell's values scatter about the glass's. Springs kept the hot anions from pairing. So fast a quench leaves more disorder than a real glass has, and the composition may really crystallise or unmix. VASP then calculated the cells in r²SCAN+rVV10 at one k-point, without spin. A cell counts as relaxed if no force is over 0.15 eV/Å. A learned potential proposes how the ions follow a strain or a field, and directions in which it slides are pinned. That can leave one cell's modulus a fifth too high. The moduli are Voigt's averages, an upper bound. Neighbours are counted within 1.32 times the cation's usual distance to its three nearest anions, and their means are over the cations. The mean bond length averages each kind of bond's median. The formation energy is from the elements' crystals and molecules, whose runs had their own cutoff and k-meshes, with no correction. The electrons' responses are plain r²SCAN's. The spectrum is of independent electrons on a finer mesh, with the empty bands raised by HSE06's shift. Tauc's line is fitted where α is 30,000 to 200,000 per cm, and no gap is given where it ends well below the cells' lowest transitions. The index is at 633 nm, from ε∞ in a finite field, with that spectrum's dispersion.", "check_against_measurements": {"summary": "Against measurements on dense films and bulk glasses of oxides and oxynitrides, this method's mean error, and its root-mean-square error in a change, were: density 1% low and 5% (45 cases); Young's modulus 18% low and 21% (29 cases); index 1% high and 3% (34 cases); dielectric constant κ 3% low and 37% (76 cases); Tauc gap 13% low and 23% (31 cases, and 1 with no value). Over amorphous materials of all sorts, they were 1% high and 2% for 50 bond lengths, and 1% high and 13% for 53 coordination numbers. No formation energy or thermal conductivity was compared.", "properties": {"density": {"bar": "met", "least_change_taken_as_resolved": "12%"}, "Young's modulus": {"bar": "missed, with an error in a change of 21% (23% among films), against a bar of 11% and 64% for predicting no change", "least_change_taken_as_resolved": "26%"}, "refractive index": {"bar": "missed, with an error in a change of 4.1% among films, against a bar of 3.5% and 19% for predicting no change", "least_change_taken_as_resolved": "7%"}, "dielectric constant κ": {"bar": "missed, with an error in a change of 37% (45% among films), against a bar of 15% and 90% for predicting no change", "least_change_taken_as_resolved": "57%"}, "Tauc gap": {"bar": "missed, with an error in a change of 23%, against a bar of 9% and 39% for predicting no change", "least_change_taken_as_resolved": "26%"}, "mean bond length": {"bar": "missed, with an error in a change of 2.7% among films, against a bar of 2% and 22% for predicting no change", "least_change_taken_as_resolved": "4%"}, "mean coordination number": {"bar": "missed, with an error in a change of 13% (15% among films), against a bar of 10% and 69% for predicting no change", "least_change_taken_as_resolved": "17%"}}}, "atoms_in_the_cell": {"Al": 31, "Ba": 18, "N": 19, "O": 36}, "density_g_per_cm3": 4.293, "youngs_modulus_gpa": 83.971, "mean_coordination": 5.082, "mean_bond_length_angstrom": 2.325, "formation_energy_ev_per_atom": -2.479, "bulk_modulus_gpa": 62.862, "shear_modulus_gpa": 32.869, "failures": [], "structure_from_the_learned_potential": {"cubic_cell_side_angstrom": 11.757, "positions_angstrom": {"Al": [[6.892, 2.423, 10.832], [9.87, 1.559, 7.138], [3.628, 10.247, 0.576], [2.972, 7.117, 7.365], [5.517, 7.113, 0.848], [3.207, 8.301, 10.714], [9.872, 11.41, 2.883], [9.227, 8.01, 10.915], [2.364, 3.241, 4.349], [3.877, 5.758, 3.254], [8.642, 5.353, 3.927], [8.897, 10.142, 5.889], [2.782, 8.119, 1.639], [8.255, 7.17, 2.082], [1.26, 5.299, 6.412], [6.546, 4.682, 5.342], [11.493, 2.866, 1.097], [9.579, 5.068, 0.477], [0.893, 9.977, 3.031], [4.372, 2.021, 6.809], [11.139, 3.384, 4.625], [7.159, 3.548, 8.01], [7.692, 5.456, 10.491], [0.805, 1.392, 2.742], [2.426, 8.113, 4.921], [10.42, 9.183, 1.126], [9.98, 8.793, 3.987], [4.225, 4.513, 6.104], [9.047, 0.876, 0.661], [2.089, 3.655, 8.272], [0.007, 8.406, 6.885]], "Ba": [[6.591, 7.88, 8.504], [6.304, 8.141, 4.709], [7.872, 1.415, 4.818], [3.538, 1.514, 10.724], [0.558, 0.19, 5.921], [4.653, 4.875, 9.533], [0.347, 6.506, 10.115], [10.564, 3.088, 9.712], [0.096, 6.029, 2.99], [9.639, 5.671, 7.163], [10.38, 10.374, 8.93], [2.411, 4.469, 0.632], [3.786, 11.628, 3.491], [3.114, 10.369, 7.944], [6.939, 10.295, 0.638], [0.577, 11.475, 0.009], [6.441, 3.82, 1.805], [7.07, 0.092, 8.36]], "N": [[2.271, 9.928, 1.776], [11.285, 8.744, 2.669], [4.399, 8.521, 0.449], [3.01, 5.221, 7.207], [1.284, 7.197, 6.221], [3.024, 2.08, 8.021], [9.311, 6.213, 10.751], [8.783, 2.933, 7.621], [9.093, 11.664, 6.828], [5.789, 3.801, 6.767], [8.893, 10.305, 4.008], [11.71, 11.582, 3.079], [2.834, 7.266, 3.299], [3.45, 7.719, 9.023], [0.984, 4.177, 5.027], [1.375, 1.91, 1.051], [11.322, 4.566, 0.507], [8.643, 5.407, 2.017], [7.676, 0.848, 11.254]], "O": [[7.643, 6.018, 5.456], [3.765, 2.965, 5.375], [6.337, 2.491, 9.157], [0.766, 9.883, 7.512], [6.315, 6.352, 11.191], [4.69, 5.791, 1.68], [6.6, 7.711, 2.112], [10.513, 2.027, 5.516], [3.805, 8.174, 6.125], [3.058, 4.221, 3.083], [8.024, 3.87, 11.27], [7.539, 9.253, 6.631], [8.123, 9.058, 10.05], [5.194, 0.536, 6.449], [10.435, 8.938, 5.732], [10.128, 4.83, 4.641], [7.281, 5.23, 8.784], [2.089, 7.367, 0.119], [4.965, 5.454, 4.71], [10.847, 8.827, 11.194], [8.893, 8.306, 0.934], [8.979, 7.343, 3.709], [9.798, 10.885, 1.06], [2.277, 4.01, 9.98], [7.471, 3.886, 4.119], [10.475, 1.733, 0.18], [4.632, 11.548, 1.054], [10.841, 7.732, 8.212], [0.497, 4.527, 7.872], [2.019, 1.553, 3.997], [11.142, 1.126, 8.301], [8.795, 1.029, 2.418], [5.312, 3.008, 11.497], [2.942, 10.194, 10.661], [11.373, 2.78, 2.934], [1.838, 9.764, 4.575]]}}, "structure_relaxed_by_dft": {"cubic_cell_side_angstrom": 11.709, "positions_angstrom": {"Al": [[6.838, 2.399, 10.776], [9.796, 1.558, 7.105], [3.649, 10.24, 0.623], [2.945, 7.08, 7.345], [5.493, 7.09, 0.855], [3.204, 8.298, 10.686], [9.804, 11.39, 2.87], [9.218, 7.971, 10.831], [2.356, 3.205, 4.301], [3.868, 5.757, 3.243], [8.618, 5.356, 3.934], [8.852, 10.099, 5.883], [2.763, 8.112, 1.635], [8.225, 7.147, 2.074], [1.236, 5.265, 6.389], [6.523, 4.655, 5.337], [11.445, 2.877, 1.085], [9.552, 5.066, 0.475], [0.892, 9.962, 3.038], [4.413, 2.02, 6.727], [11.07, 3.362, 4.608], [7.096, 3.509, 7.99], [7.644, 5.427, 10.447], [0.817, 1.382, 2.702], [2.411, 8.099, 4.916], [10.391, 9.14, 1.116], [9.934, 8.766, 3.977], [4.188, 4.487, 6.056], [8.981, 0.876, 0.639], [2.073, 3.576, 8.194], [0.004, 8.389, 6.874]], "Ba": [[6.533, 7.841, 8.474], [6.267, 8.124, 4.695], [7.735, 1.36, 4.816], [3.528, 1.485, 10.614], [0.623, 0.283, 5.943], [4.598, 4.873, 9.516], [0.376, 6.463, 10.062], [10.536, 3.109, 9.665], [0.15, 5.973, 2.96], [9.571, 5.658, 7.186], [10.347, 10.378, 8.909], [2.451, 4.406, 0.603], [3.874, 11.542, 3.614], [3.143, 10.313, 7.869], [6.948, 10.214, 0.637], [0.58, 11.436, 11.708], [6.437, 3.765, 1.816], [7.0, 0.007, 8.353]], "N": [[2.255, 9.916, 1.77], [11.249, 8.705, 2.67], [4.382, 8.504, 0.469], [2.986, 5.184, 7.187], [1.274, 7.164, 6.208], [3.017, 2.009, 7.902], [9.281, 6.164, 10.668], [8.73, 2.934, 7.607], [9.017, 11.615, 6.837], [5.74, 3.73, 6.725], [8.833, 10.278, 4.004], [11.643, 11.55, 3.051], [2.835, 7.269, 3.298], [3.435, 7.687, 8.998], [0.983, 4.092, 5.048], [1.362, 1.922, 1.009], [11.302, 4.587, 0.507], [8.62, 5.386, 2.014], [7.63, 0.814, 11.155]], "O": [[7.597, 6.008, 5.473], [3.783, 2.942, 5.288], [6.247, 2.444, 9.109], [0.781, 9.861, 7.494], [6.286, 6.348, 11.142], [4.698, 5.755, 1.685], [6.578, 7.709, 2.107], [10.426, 1.996, 5.473], [3.787, 8.142, 6.121], [2.984, 4.262, 3.069], [7.962, 3.836, 11.208], [7.488, 9.214, 6.614], [8.093, 9.028, 9.992], [5.223, 0.536, 6.277], [10.385, 8.912, 5.723], [10.112, 4.846, 4.65], [7.186, 5.192, 8.752], [2.086, 7.345, 0.12], [4.948, 5.443, 4.696], [10.832, 8.787, 11.136], [8.879, 8.246, 0.903], [8.921, 7.324, 3.71], [9.747, 10.839, 1.05], [2.25, 3.906, 9.905], [7.47, 3.871, 4.124], [10.403, 1.755, 0.187], [4.689, 11.497, 1.163], [10.788, 7.723, 8.206], [0.484, 4.491, 7.842], [2.057, 1.517, 3.926], [11.11, 1.152, 8.248], [8.688, 1.026, 2.392], [5.266, 3.0, 11.459], [2.996, 10.204, 10.625], [11.347, 2.788, 2.914], [1.846, 9.755, 4.583]]}}, "run_times": ["melt and quench on the learned potential PET-MAD-S 1.6 (with VASP's single points, to correct its pressure), 6 runs (97 to 104 atoms): 5,938 to 6,591 s each on 4 vCPUs (AMD EPYC).", "r²SCAN+rVV10 relaxation in VASP, 6 runs (97 to 104 atoms): 393 to 1,399 s each on 16 vCPUs (AMD EPYC).", "r²SCAN response to a field in VASP, 4 runs (97 to 104 atoms): 1,141 to 2,497 s each on 16 vCPUs (AMD EPYC).", "r²SCAN+rVV10 force constants in VASP, 4 runs (97 to 104 atoms): 514 to 788 s each on 16 vCPUs (AMD EPYC, Intel Xeon).", "r²SCAN+rVV10 elastic constants in VASP, 6 runs (97 to 104 atoms): 823 to 1,585 s each on 16 vCPUs (AMD EPYC).", "HSE06 levels in VASP, 4 runs (97 to 104 atoms): 179 to 291 s each on 16 vCPUs (AMD EPYC).", "r²SCAN optical spectrum in VASP, 4 runs (97 to 104 atoms): 665 to 1,228 s each on 16 vCPUs (AMD EPYC, Intel Xeon)."]}